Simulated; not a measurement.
{"formula": "Ca2Sn3O8", "space_group": "C2/m", "property": "Seebeck coefficient against doping and temperature", "of": {"carriers": "electrons"}, "method": {"name": "Boltzmann equation at a constant relaxation time, on HSE06's bands with spin–orbit coupling, as our own script fitted them to its levels and r²SCAN's", "program": "The DFT code and BoltzTraP2 26.3.1"}, "notes": ["BoltzTraP2 interpolated the bands from 251 k-points that symmetry leaves distinct, and misses further points near the edges by about 1 meV.", "Each mass is that of one parabolic band with as many electrons and the same conductivity or Seebeck coefficient.", "The values without an axis are for grains of all orientations side by side. In so low a symmetry the axes are the conductivity's principal ones, which are found anew at each doping and temperature.", "While one sign of carrier conducts, the coefficient depends on how the relaxation time changes with energy, and not on its length. The second set of values has scattering in proportion to the density of states, which in doped crystals missed measurements by more, nearly always falling short, and sometimes had the wrong sign.", "The highest power factor is sought among the dopings of 10¹⁷ to 10²¹ per cm³ that give the coefficient the carriers' own sign, and leave the Fermi level within 0.5 eV of the gap.", "Doping only moves the Fermi level in the static crystal's bands, which is crude at 10²¹ per cm³. Phonon drag and polarons are left out, and whether the crystal can be so doped or so heated isn't calculated.", "The remaining notes are on the crystal's structure and ground state.", "The gap in r²SCAN is typically 20 to 30% too narrow, by our tests."], "caution": "Some of these results are doubtful; see the notes after them.", "structure": {"cell": {"a": 11.362, "b": 6.349, "c": 5.335, "beta": 110.6}, "sites": [["Ca", "4i", 0.2803, 0, 0.8453], ["Sn", "2a", 0, 0, 0], ["Sn", "4h", 0, 0.2619, 0.5], ["O", "4i", 0.1013, 0, 0.4136], ["O", "4i", 0.392, 0, 0.5585], ["O", "8j", 0.1089, 0.2206, 0.8972]], "relaxed_in": "r²SCAN", "starting_structure": "a calculated one from the Materials Project"}, "values": {"net_doping_per_cm3": [1e+18, 1e+19, 1e+20, 1e+21], "seebeck_coefficient_microvolt_per_K": {"300 K": [-367, -180, -53, null], "600 K": [-457, -263, -99, null], "900 K": [-511, -315, -137, null]}, "seebeck_coefficient_with_scattering_by_density_of_states_microvolt_per_K": {"300 K": [-318, -140, -32, null], "600 K": [-409, -217, -66, null], "900 K": [-461, -266, -96, null]}, "seebeck_coefficient_by_axis_microvolt_per_K": {"best conducting": {"300 K": [-368, -181, -53, null], "600 K": [-458, -264, -100, null], "900 K": [-512, -316, -139, null]}, "second": {"300 K": [-367, -180, -53, null], "600 K": [-457, -263, -99, null], "900 K": [-511, -315, -138, null]}, "third": {"300 K": [-367, -180, -52, null], "600 K": [-456, -262, -98, null], "900 K": [-509, -313, -136, null]}}, "conductivity_over_relaxation_time_1e18_per_ohm_m_s": {"300 K": [0.075, 0.74, 7.0, null], "600 K": [0.073, 0.72, 6.9, null], "900 K": [0.071, 0.7, 6.8, null]}, "conductivity_over_relaxation_time_by_axis_1e18_per_ohm_m_s": {"best conducting": {"300 K": [0.085, 0.85, 8.1, null], "600 K": [0.084, 0.83, 8.0, null], "900 K": [0.082, 0.81, 7.9, null]}, "second": {"300 K": [0.074, 0.74, 7.0, null], "600 K": [0.073, 0.72, 6.9, null], "900 K": [0.071, 0.7, 6.8, null]}, "third": {"300 K": [0.064, 0.63, 5.9, null], "600 K": [0.062, 0.61, 5.8, null], "900 K": [0.06, 0.59, 5.7, null]}}, "fermi_level_above_the_conduction_band_bottom_eV": {"300 K": [-0.04, 0.03, 0.2, null], "600 K": [-0.14, -0.02, 0.19, null], "900 K": [-0.27, -0.08, 0.17, null]}, "conductivity_mass_in_electron_masses": {"300 K": [0.38, 0.38, 0.4, null], "600 K": [0.39, 0.39, 0.41, null], "900 K": [0.4, 0.4, 0.42, null]}, "seebeck_mass_in_electron_masses": {"300 K": [0.37, 0.38, 0.38, null], "600 K": [0.38, 0.38, 0.38, null], "900 K": [0.38, 0.38, 0.39, null]}, "highest_power_factor_over_relaxation_time_1e10_W_per_m_K2_s": {"300 K": 2.6, "600 K": 7.1, "900 K": 13}, "doping_at_that_power_factor_per_cm3": {"300 K": 2e+19, "600 K": 6e+19, "900 K": 1e+20}, "seebeck_coefficient_at_that_power_factor_microvolt_per_K": {"300 K": -130, "600 K": -131, "900 K": -135}, "gap_of_these_bands_eV": 4.33}, "ground_state": {"method": "r²SCAN", "program": "dft", "energy_above_hull_meV_per_atom": 17, "magnetic_order": "none"}, "notes_on_the_results": {"notes": ["The bands are r²SCAN's, corrected by a fit to HSE06's own levels at 51 k-points. Near the edges the fit misses a point that is left out of it by about 10 meV, on average.", "The bands have a gap of 4.33 eV, against a gap of 3.28 eV in r²SCAN with spin–orbit coupling.", "Within 0.3 eV of their bottom, the conduction bands have minima at Γ (one valley). Near the valence band's top the fit misses one of HSE06's own levels by 35 meV.", "A null Seebeck coefficient at one doping is where the Fermi level would lie over 0.5 eV beyond the gap, which wasn't calculated."], "on_the_method": {"known_error": "In our only tests with gaps over 1 eV in r²SCAN, on three oxides and TiCoSb, whose gaps reach 2.2 eV, it fell short of all 14 measured coefficients, typically by a third."}}, "run_times": {"this_property": ["r²SCAN+SOC single point with band energies, 6 runs (13 atoms, 60 k-points): from 13 s (bands at 9 k-points) to 29 s (bands at 67 k-points) on 16 vCPUs (AMD EPYC), summing to 2.1 min.", "Gaussian-process model of a hybrid's correction to the bands, 4 runs: 1 to 4 s each on 4 vCPUs (AMD EPYC), summing to 9 s.", "HSE06+SOC single point with band energies, 3 runs (13 atoms, 24 k-points, light settings): from 77 s (bands at 12 k-points) to 1.8 min (bands at 18 k-points) on 16 vCPUs (AMD EPYC), summing to 4.4 min.", "BoltzTraP2, band interpolation and Boltzmann transport (13 atoms, 13 bands, 251 irreducible k-points): 10 s on 4 vCPUs (AMD EPYC).", "BoltzTraP2, band interpolation and search for valleys (13 atoms, 13 bands, 251 irreducible k-points): 5 s on 4 vCPUs (AMD EPYC).", "Together these used 1.8 vCPU-hours."]}}